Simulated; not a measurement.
{"formula": "SrSn3Se4", "space_group": "Pm", "property": "surface energy and band edges", "of": {"face": "(0 0 1)", "terminations": ["Sn, with Se at 0.50 Å beneath it as cut", "SnSe, with Se at 2.67 Å beneath it as cut"]}, "method": {"name": "r²SCAN+rVV10 on a slab", "program": "dft"}, "notes": ["The slab's two sides differ, so its energy and stress are their means, and any pair of numbers is in the order of the terminations.", "The slab is bare and stoichiometric. A learned potential (PET-OMat) chose its cut.", "The values leave out spin–orbit coupling."], "caution": "Some of these results are doubtful; see the notes after them.", "structure": {"cell": {"a": 4.446, "b": 4.222, "c": 11.818, "beta": 91.96}, "sites": [["Sr", "1a", 0, 0, 0], ["Sn", "1a", 0.2247, 0, 0.5064], ["Sn", "1b", 0.5238, 0.5, 0.7308], ["Sn", "1b", 0.7349, 0.5, 0.2398], ["Se", "1a", 0.3324, 0, 0.2499], ["Se", "1a", 0.9318, 0, 0.7358], ["Se", "1b", 0.4928, 0.5, 0.9598], ["Se", "1b", 0.8277, 0.5, 0.4642]], "relaxed_in": "r²SCAN+rVV10", "starting_structure": "a calculated one from the Open Quantum Materials Database", "slab": {"atoms": 16, "thickness_A": 23.6, "surface_cell": {"a": 4.22, "b": 4.45, "gamma": 90.0}}}, "values": {"mean_surface_energy_J_per_m2": null, "ionisation_energy_eV": null, "electron_affinity_eV": null}, "ground_state": {"method": "r²SCAN+rVV10", "program": "dft", "energy_above_hull_meV_per_atom": 31, "magnetic_order": "none"}, "notes_on_the_results": {"notes": ["As cut, the slab seems to have an electric field inside, from a polar cut or from charge that passes between its sides, and it wasn't relaxed. Another termination of this face needn't have one. Such a field tilts a slab's levels, and makes its energy depend on its thickness. So its figures are unreliable, and none is given as a value.", "The cut breaks 5.3 Sn–Se (3.05 Å) bonds per nm², besides 10.7 Sn–Sn (3.61 Å) and 5.3 Sn–Se (3.47 Å) contacts, for the two new faces together.", "The remaining notes are on the crystal's structure and ground state.", "At its size, the gap in r²SCAN+rVV10 is typically 20 to 40% too narrow, by our tests, and can be under half the real one."], "on_the_method": {"known_error": "None applies, since it gives no value."}}, "run_times": {"this_property": ["The learned potential PET-OMat, first guess at the structure, which DFT may not use (8 atoms): 9 s on 4 vCPUs (Intel Xeon).", "The learned potential PET-OMat, screening and relaxations of candidate slabs, 4 runs (at most 128 atoms): from 49 s (1 face) to 2.4 min (13 faces) on 16 vCPUs (AMD EPYC), summing to 6.2 min.", "r²SCAN+rVV10 single point, 3 runs (cell with vacuum): from 19 s (16 atoms, 49 k-points) to 86 s (48 atoms, 15 k-points) on 16 vCPUs (AMD EPYC), summing to 2.1 min.", "r²SCAN+rVV10 single point, 9 runs: from 23 s (8 atoms, 147 k-points) to 3.9 min (8 atoms, 990 k-points) on 4 vCPUs, summing to 15 min.", "r²SCAN+rVV10 single point, 5 runs (48 atoms, cell with vacuum): from 5 s (15 k-points) to 9 s (45 k-points) on one H100 GPU, summing to 33 s.", "r²SCAN+rVV10 single point, 2 runs (48 atoms, cell with vacuum): 91 s (15 k-points) and 2.6 min (45 k-points) on 16 vCPUs (AMD EPYC).", "r²SCAN+rVV10 single point with band energies (8 atoms, 96 k-points, bands at 1 k-point): 19 s on 4 vCPUs (AMD EPYC).", "HSE06 single point with band energies (8 atoms, 72 k-points, bands at 4 k-points): 63 s on 16 vCPUs (AMD EPYC).", "r²SCAN+rVV10 single point with band energies (8 atoms, 72 k-points, bands at 1 k-point): 13 s on 4 vCPUs (AMD EPYC).", "Together these used 4.7 vCPU-hours and 33 s of an H100.", "These runs were for 7 cuts of its faces together."]}}